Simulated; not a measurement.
{"formula": "Na3PdCr2Se6", "space_group": "C2/m", "property": "electric field gradients and quadrupole couplings", "method": {"name": "r²SCAN", "program": "dft", "known_error": "In our tests on 74 crystals, none a known magnet or with a U, 83 quadrupole couplings lay typically 10% from the measured ones, but small ones can be far off, and in four salts with nearly degenerate d orbitals Fe's Mössbauer splittings were mostly 1.6 to 3 times too large."}, "notes": ["The gradients are for atoms at rest. Vzz is the tensor's principal value of largest size. A coupling is the size of eQVzz/h, for the isotope's tabulated quadrupole moment Q (Stone, IAEA, INDC(NDS)-0833, 2021). A site's number counts its element's sites in the structure's order.", "The remaining notes are on the crystal's structure and ground state.", "r²SCAN can choose the wrong magnetic order, or give one to a crystal that really has none."], "caution": "The crystal's structure or ground state is in some doubt; see the notes after the results.", "values": {"sites": {"Na1": {"Vzz_1e21_V_per_m2": -0.36, "asymmetry": 0.66, "Vzz_axis": "at 24° to its shortest bond (to Se)", "isotope": "23Na", "quadrupole_coupling_size_MHz": 0.917, "highest_NQR_line_MHz": 0.491}, "Na2": {"Vzz_1e21_V_per_m2": -0.38, "asymmetry": 0.71, "Vzz_axis": "at 31° to its shortest bond (to Se)", "isotope": "23Na", "quadrupole_coupling_size_MHz": 0.965, "highest_NQR_line_MHz": 0.522}, "Pd": {"Vzz_1e21_V_per_m2": null}, "Cr": {"Vzz_1e21_V_per_m2": 1.75, "asymmetry": 0.61, "isotope": "53Cr", "quadrupole_coupling_size_MHz": 6.36, "highest_NQR_line_MHz": 3.37}, "Se1": {"Vzz_1e21_V_per_m2": 13.8, "asymmetry": 0.38}, "Se2": {"Vzz_1e21_V_per_m2": 14.2, "asymmetry": 0.36}}}, "structure": {"cell": {"a": 6.524, "b": 11.415, "c": 7.08, "beta": 107.61}, "sites": [["Na", "2a", 0, 0, 0], ["Na", "4g", 0, 0.3371, 0], ["Pd", "2d", 0, 0.5, 0.5], ["Cr", "4h", 0, 0.1676, 0.5], ["Se", "4i", 0.2331, 0, 0.6973], ["Se", "8j", 0.2391, 0.3299, 0.7046]], "relaxed_in": "r²SCAN", "starting_structure": "a calculated one from the Alexandria database"}, "ground_state": {"method": "r²SCAN", "program": "dft", "energy_above_hull_meV_per_atom": 44, "magnetic_order": "ferrimagnetic"}, "notes_on_the_results": {"notes": ["In 10²¹ V/m², Vzz comes out as −8.35 (asymmetry 0.27) at Pd. That isn't given as a value, since it's what is left of large parts that cancel, on which our codes have disagreed.", "The gradients are those of the magnetic state, whose order, uneven filling of the orbitals or slight distortion can give a site a gradient or an asymmetry that the structure's symmetry forbids. Where it makes a site's atoms differ, the largest is given. Vzz runs from +3.8 to +14.2 at Se2. An NQR line leaves out the hyperfine field of that order, which would split it.", "The remaining notes are on the crystal's structure and ground state.", "A distortion to a lower symmetry strains the crystal by up to 1.1% and shifts atoms by up to 0.07 Å, which is averaged out in the structure that is given.", "Calculated moments can open a gap as narrow as this crystal's in one that is really a metal, as r²SCAN's do in TaSe₂, though a real gap may also be wider."]}, "run_times": {"this_property": ["r²SCAN single point with electric field gradients (24 atoms, 256 k-points, spin-polarised): 5.4 min on 16 vCPUs (Intel Xeon)."]}}